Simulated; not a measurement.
{"formula": "Co2GaAl", "space_group": "P4/mmm", "property": "vacancy", "of": {"defect": "Ga vacancy", "ends_as": "Co on Ga's site beside a vacancy of Co", "charge": 0}, "method": {"name": "r²SCAN supercell, relaxed in a fixed cell", "program": "dft", "known_error": "In 25 pure metals the vacancy's energy was 0.3 eV from the measured one on average and up to 1.1 eV off; no alloy or metallic compound was checked, and of magnetic compounds only two oxides, whose O vacancies were 0.3 and 0.9 eV too high."}, "notes": ["It is in an antiferromagnetic supercell of 64 atoms that repeats every 9.9 Å.", "In the compound the chemical potential of Ga is at most its element's, and wherever it is lower, the vacancy costs less by as much.", "The remaining notes are on the crystal's structure and ground state.", "r²SCAN puts the magnetic metals Cr, Fe and Co too low in energy beside many of their compounds, so one that has been made can seem unstable, most of all where that element is among its competing phases.", "r²SCAN can give a metal moments that are too large, or that the real one lacks, and can choose the wrong order."], "structure": {"cell": {"a": 3.973, "c": 2.919}, "sites": [["Co", "2e", 0, 0.5, 0.5], ["Ga", "1a", 0, 0, 0], ["Al", "1c", 0.5, 0.5, 0]], "relaxed_in": "r²SCAN", "starting_structure": "a calculated one from the Alexandria database"}, "values": {"formation_energy_with_its_atom_put_in_its_element_eV": 1.85, "the_same_with_no_atom_moved_eV": 2.66, "element_as": "α-Ga (space group Cmce)", "change_of_net_moment_muB": 2.1}, "ground_state": {"method": "r²SCAN", "program": "dft", "energy_above_hull_meV_per_atom": 2, "magnetic_order": "antiferromagnetic"}, "notes_on_the_results": {"notes": ["Relaxing moves the nearest atoms: 8 Co by between 2.41 Å inwards and 0.04 Å outwards; 4 Al by 0.07 Å inwards on average; 2 Ga by 0.05 Å inwards on average. One Co atom moves into the empty site and leaves its own, so the defect is an antisite beside a vacancy of Co. The distances that shorten by 0.4 Å or more, to under 3.6 Å, are 1 Co–Co from 2.92 to 2.46 Å, 3 Co–Co from 4.03 to 2.49 Å, 1 Co–Co from 4.93 to 2.51 Å, 2 Al–Co from 4.68 to 2.80 Å and 1 Co–Ga from 4.81 to 2.93 Å.", "A learned potential (PET-OMat) gave DFT its first guess. It also pushed the atoms around this vacancy to look for other minima, and the lowest that it reached in that way led DFT to the form that counts. Such a search can miss a still lower one. Also relaxed: the same site from its first guess, 0.70 eV higher (its largest move is Ga's 0.07 Å). That comparison is only on the relaxation's coarser k-points."]}, "run_times": {"this_property": ["The learned potential PET-OMat, relaxations of a supercell with a vacancy (63 atoms, 1 defect position): 26 s on 16 vCPUs (AMD EPYC).", "r²SCAN relaxation in a fixed cell, 3 runs (3×3×3 k-mesh, spin-polarised, 4 steps): from 92 s to 5.4 min (both of those: 63 atoms) on 16 vCPUs (Intel Xeon), summing to 9.0 min.", "r²SCAN single point, 2 runs (4 atoms, spin-polarised): 11 s (432 k-points) and 42 s (3,072 k-points) on 4 vCPUs (Intel Xeon).", "r²SCAN single point, 2 runs (63 atoms, spin-polarised): 3.1 min (3×3×3 k-mesh) and 24 min (192 k-points) on 16 vCPUs (Intel Xeon).", "Together these used 9.8 vCPU-hours.", "Its runs, timed or not, include those on the perfect crystal, but not any shared ones behind its element's energy."]}}